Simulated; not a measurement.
{"formula": "AlP", "space_group": "F-43m", "property": "the elastic constants, and the bulk, shear and Young's moduli, in HSE06+D3", "method": {"name": "small strains in HSE06, starting from the crystal as relaxed in HSE06+D3", "program": "dft", "run_in": "HSE06+D3", "as_run": ["The DFT code strained the relaxed crystal in HSE06+D3. Its stresses are corrected for a coarse k-mesh by runs of r²SCAN+rVV10."], "in_general": "The crystal is relaxed in HSE06, with D3 dispersion if its ground state is in HSE06+D3 or has layers, chains or molecules, and strained slightly along each independent direction, in its magnetic order. Each cell's atoms are relaxed on a coarse k-mesh, and r²SCAN's change of stress on a fine one corrects for that, except in magnetic, correlated or nearly gapless insulators. The moduli are Hill's means at 0 K. The DFT code relaxes the crystal and each strained cell's atoms, and gives the stresses. Our own scripts combine them and fit the constants."}, "notes": ["The DFT code strained the relaxed crystal in HSE06+D3. Its stresses are corrected for a coarse k-mesh by runs of r²SCAN+rVV10."], "structure": {"cell": {"a": 5.42}, "sites": [["Al", "4a", 0, 0, 0], ["P", "4c", 0.25, 0.25, 0.25]], "relaxed_in": "HSE06+D3", "starting_structure": "a measured one from the Crystallography Open Database"}, "values": {"bulk_modulus_in_HSE06+D3_in_GPa": 97, "shear_modulus_in_HSE06+D3_in_GPa": 51, "Young's_modulus_in_HSE06+D3_in_GPa": 131}, "notes_on_the_results": {"notes": ["Elastic constants in GPa (atoms relaxed under strains of about 1%): C₁₁ = 143, C₁₂ = 73.9, C₄₄ = 67.4.", "A polycrystal, by Hill's mean: bulk modulus 96.8 GPa, shear modulus 51.4 GPa, Young's modulus 131 GPa, Poisson's ratio 0.27.", "Held at the hybrid's lattice and not its own, and with its atoms relaxed, r²SCAN+rVV10 gives a bulk modulus of 102 GPa and a shear modulus of 51.1 GPa."]}, "run_times": {"this_calculation": ["r²SCAN+rVV10 relaxation in a fixed cell for the elastic constants, 3 runs (2 atoms, 432 k-points): from 3 s (1 step) to 7 s (3 steps) on 4 vCPUs (Intel Xeon), summing to 16 s.", "HSE06+D3 relaxation in a fixed cell for the elastic constants, 2 runs (2 atoms, 5×5×5 k-mesh, 2 steps): 9 s each on 16 vCPUs (Intel Xeon).", "r²SCAN+rVV10 single point for the elastic constants, 4 runs (2 atoms): from 2 s (5×5×5 k-mesh) to 2 s (432 k-points) on 4 vCPUs (Intel Xeon), summing to 8 s.", "Together these used 6.4 vCPU-minutes."]}}